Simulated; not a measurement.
{"subject": "Diffusion of the Mo vacancy along the coincidence interface of tetragonal MoSi2(110) with N-terminated WC-type TaN(0001)", "series": ["Vacancies, alone or with a guest, diffusing along the coincidence interface of tetragonal MoSi2(110) with N-terminated WC-type TaN(0001), in which the moving element changes", "Diffusion of the Mo vacancy along interfaces of MoSi2 (C11b), in which the liner or cap changes"], "method": "Plane-wave PAW r²SCAN, at a cutoff of 510 eV, with no spin–orbit coupling, zero-point energy, tunnelling or entropy. The periodic cell has 141 sites and one defect, 9.0 Å from its images. Its size is fixed, as are the atoms at its second interface, 14.3 Å away through the MoSi2 and 10.5 Å on the other side. The perfect crystal's cell has 81 sites, and meshes that are about as dense. The perfect crystal's lowest form was also relaxed in r²SCAN in a cell of 432 sites. That changes its lowest energy by +0.00 eV in r²SCAN, +0.00 eV in PBEsol and +0.00 eV in RPBE, and the segregation energies count from there. The perfect crystal's barriers are still the smaller cell's. A learned potential proposed the defect's forms and the hops between them, some of several atoms at once, from 4.5 Å into the MoSi2, where heights are negative, to 1.0 Å beyond the interface. An optimiser of ours then relaxed on r²SCAN's forces the forms that might be lowest, and the forms and saddles of the lowest routes, aiming at 0.03 eV/Å, on 6 k-points and with a Gaussian smearing of 0.25 eV. Those runs had no spin. For some lesser hop it found only a path that stays under the route's top, and no saddle. Hops in which atoms pass from site to site in a ring round the cell, or that take an antisite about half its width from the rest of the defect, were left out. Each relaxed hop was traced from end to end, in steps that move no atom by more than about 1 Å, so a short one may have no points but its ends and its top. No frequencies were calculated. Each energy is a single point on 33 k-points, with a search for lower electronic states, extrapolated from a smearing of 0.15 eV. There the program solves a few k-points and interpolates to the rest, and the search's trials take a coarser mesh. The other methods are such single points on r²SCAN's deciding structures, on 33 k-points, scaled to their own volume of MoSi2: PBEsol (480 eV, lengths × 0.9978) and RPBE (480 eV, lengths × 1.0101). Lengths, charges and moments are r²SCAN's. A route is a chain of hops that carries the defect on without end, at least partly along the named direction, and its migration barrier is its highest point over that defect's lowest form. Either element could hop into the vacancy, making antisites near it (up to three in the search's starts), so the defect is any such group that lacks one Mo atom, and it travels whole. Routes that need a second vacancy are left out. The clean interface has the crystal's composition, and a strongly bound defect may mean that a real one doesn't. Each migration barrier counts from the lowest state in its own cell, so where the interface binds the mover it can have a higher one than the crystal and still carry more.", "known_errors": "In random cases without a gap, a second search, twice as hard and on another potential, changed the easiest direction's value by 0.03 eV on average (2% of the mean value), and by over 0.1 eV in 4 of 32, and the other direction's by 0.02 eV on average (1% of the mean value), and by over 0.1 eV in 3 of 32. In tests, mostly of metals' grain boundaries, a new search in a cell of about twice the area changed the easiest direction's value by 0.15 eV on average (8% of the mean value), and by over 0.1 eV in 7 of 12, and the other direction's by 0.13 eV on average (6% of the mean value), and by over 0.1 eV in 3 of 11. One ordered boundary or interface at 0 K isn't a real one, which is more disordered and has many routes. In MoSi2 and WSi2 a defect's energy can converge slowly with the cell's size. So a weak binding's sign may differ at a lower coverage. ", "lab_check": "This sort missed its lab check, of activation energies along wires' interfaces. Differences between liners or caps were off by 0.39 eV, or 128% of their measured size. Real liners and caps are often amorphous, and ours are crystals.", "clean_interface": {"method": "r²SCAN", "surface_cells_of_wire_and_partner": [4, 9], "angle_between_their_shortest_lattice_vectors_deg": 0.1, "wire_strain_percent": 0, "partner_principal_strains_percent": [2.8, 2.5], "wire_thickness_A": 14.3, "partner_thickness_A": 10.6, "wire_atoms_in_a_full_layer": 12, "wire_atoms_added_at_the_interface": 6, "wires_outer_layers": [{"atoms": 6, "spacing_from_the_partners_first_layer_A": 1.35}, {"atoms": 12, "spacing_from_the_partners_first_layer_A": 3.45}], "pairs_across_the_interface": {"Mo-N": {"shortest_A": 2.06, "within_2.7_A": {"pairs_per_nm2": 8.5, "mean_A": 2.26}}, "Mo-Ta": {"shortest_A": 2.85, "within_3.89_A": {"pairs_per_nm2": 7.1, "mean_A": 3.18}}, "Si-N": {"shortest_A": 1.71, "within_2.18_A": {"pairs_per_nm2": 9.9, "mean_A": 1.8}}, "Si-Ta": {"shortest_A": 2.56, "within_3.37_A": {"pairs_per_nm2": 7.1, "mean_A": 2.83}}}, "work_of_parting_one_layer_within_the_wire_J_m2": 4.0, "found_by": "learned potentials' searches over translations and the number of the wire's formula units, with the lowest forms relaxed in r²SCAN. The orientation and termination were chosen, and the interface was kept sharp.", "antisites": "The clean interface already has Si near a site of the crystal's Mo (0.3 Å from the plane). Sites here are named by their atoms in the clean cell. So a guest or vacancy in such an atom's place is really on the other sublattice, and its binding includes that antisite's removal, while the other element in its place restores the crystal's order."}, "doubts": ["Some of these results are doubtful; see the notes after them."], "in_the_perfect_crystal": [{"defect": "the Mo vacancy", "searched": {"PET-MAD": {"starts": 284, "forms": 222, "paths": 147}, "r²SCAN": {"forms": 8, "paths": 6, "further_tops_looked_at": 8}}, "forms": [{"form": "A", "emptiest_Mo_site_before_it_was_emptied": {"neighbours_A": {"Si": [2.6, 2.6, 2.6, 2.6, 2.6, 2.6, 2.6, 2.6, 2.62, 2.62], "Mo": [3.2, 3.2, 3.2, 3.2]}, "next_atom_beyond_those_A": 4.14, "Voronoi_volume_A3": 13.3}, "nearest_atom_to_that_site_now_A": 2.54, "over_the_lowest_form_eV": {"r²SCAN": 0.0}}, {"form": "B", "antisites": ["Si on Mo, 2.6 Å from the empty site"], "element_of_the_empty_site": "Si", "emptiest_Si_site_before_it_was_emptied": {"neighbours_A": {"Si": [2.58, 2.63, 2.63, 2.63, 2.63, 3.2, 3.2, 3.2, 3.2], "Mo": [2.6, 2.6, 2.6, 2.6, 2.62]}, "next_atom_beyond_those_A": 4.11, "Voronoi_volume_A3": 13.4}, "nearest_atom_to_that_site_now_A": 2.43, "over_the_lowest_form_eV": {"r²SCAN": 2.74}}, {"form": "C", "antisites": ["Si on Mo, 5.2 Å from the empty site"], "element_of_the_empty_site": "Si", "emptiest_Si_site_before_it_was_emptied": {"neighbours_A": {"Si": [2.58, 2.63, 2.63, 2.63, 2.63, 3.2, 3.2, 3.2, 3.2], "Mo": [2.6, 2.6, 2.6, 2.6, 2.62]}, "next_atom_beyond_those_A": 4.11, "Voronoi_volume_A3": 13.4}, "nearest_atom_to_that_site_now_A": 1.96, "over_the_lowest_form_eV": {"r²SCAN": 2.91}}, {"form": "D", "antisites": ["Si on Mo, 4.1 Å from the empty site"], "element_of_the_empty_site": "Si", "emptiest_Si_site_before_it_was_emptied": {"neighbours_A": {"Si": [2.58, 2.63, 2.63, 2.63, 2.63, 3.2, 3.2, 3.2, 3.2], "Mo": [2.6, 2.6, 2.6, 2.6, 2.62]}, "next_atom_beyond_those_A": 4.11, "Voronoi_volume_A3": 13.4}, "nearest_atom_to_that_site_now_A": 2.43, "over_the_lowest_form_eV": {"r²SCAN": 3.08}}, {"form": "E", "antisites": ["Si on Mo, 5.2 Å from the empty site"], "element_of_the_empty_site": "Si", "emptiest_Si_site_before_it_was_emptied": {"neighbours_A": {"Si": [2.58, 2.63, 2.63, 2.63, 2.63, 3.2, 3.2, 3.2, 3.2], "Mo": [2.6, 2.6, 2.6, 2.6, 2.62]}, "next_atom_beyond_those_A": 4.11, "Voronoi_volume_A3": 13.4}, "nearest_atom_to_that_site_now_A": 2.47, "over_the_lowest_form_eV": {"r²SCAN": 3.1}}, {"form": "F", "antisites": ["Si on Mo, 5.2 Å from the empty site"], "element_of_the_empty_site": "Si", "emptiest_Si_site_before_it_was_emptied": {"neighbours_A": {"Si": [2.58, 2.63, 2.63, 2.63, 2.63, 3.2, 3.2, 3.2, 3.2], "Mo": [2.6, 2.6, 2.6, 2.6, 2.62]}, "next_atom_beyond_those_A": 4.11, "Voronoi_volume_A3": 13.4}, "nearest_atom_to_that_site_now_A": 2.29, "over_the_lowest_form_eV": {"r²SCAN": 3.38}}, {"form": "G", "antisites": ["Si on Mo, 3.2 Å from the empty site"], "atoms_between_sites": ["Mo"], "element_of_the_empty_site": "Mo", "emptiest_Mo_site_before_it_was_emptied": {"neighbours_A": {"Si": [2.6, 2.6, 2.6, 2.6, 2.6, 2.6, 2.6, 2.6, 2.62, 2.62], "Mo": [3.2, 3.2, 3.2, 3.2]}, "next_atom_beyond_those_A": 4.14, "Voronoi_volume_A3": 13.3}, "nearest_atom_to_that_site_now_A": 1.99, "over_the_lowest_form_eV": {"r²SCAN": 4.78}}, {"form": "H", "antisites": ["Si on Mo, 2.6 Å from the empty site", "Si on Mo, 2.6 Å from the empty site"], "atoms_between_sites": ["Mo"], "element_of_the_empty_site": "Si", "emptiest_Si_site_before_it_was_emptied": {"neighbours_A": {"Si": [2.58, 2.63, 2.63, 2.63, 2.63, 3.2, 3.2, 3.2, 3.2], "Mo": [2.6, 2.6, 2.6, 2.6, 2.62]}, "next_atom_beyond_those_A": 4.11, "Voronoi_volume_A3": 13.4}, "nearest_atom_to_that_site_now_A": 2.28, "over_the_lowest_form_eV": {"r²SCAN": 5.22}}], "main_hops": [{"hop": 1, "between_forms": ["C", "A"], "atoms_that_move_A": [["Si", 1.94], ["Si", 1.9]], "Si_at_the_top": {"neighbours_A": {"Mo": [2.4, 2.47, 2.79, 2.79], "Si": [2.55, 2.55, 2.62, 2.74, 2.74, 2.98, 3.05]}, "next_atom_beyond_those_A": 3.7, "Voronoi_volume_A3": 15.0, "Bader_charge_e": 0.01}, "top": "Its higher end, as no barrier was found between the two.", "top_over_its_two_ends_eV": {"r²SCAN": [0.0, 2.91]}, "top_over_the_lowest_form_eV": {"r²SCAN": 2.91}}, {"hop": 2, "between_forms": ["H", "G"], "atoms_that_move_A": [["Si", 1.85]], "Si_at_the_top": {"neighbours_A": {"Si": [2.39, 2.46, 2.56, 2.6, 2.83, 2.93, 2.97], "Mo": [2.41, 2.78]}, "next_atom_beyond_those_A": 3.01, "Voronoi_volume_A3": 15.1, "Bader_charge_e": -0.02}, "top": "Its higher end, as no barrier was found between the two.", "top_over_its_two_ends_eV": {"r²SCAN": [0.0, 0.44]}, "top_over_the_lowest_form_eV": {"r²SCAN": 5.22}}, {"hop": 3, "between_forms": ["C", "G"], "atoms_that_move_A": [["Mo", 1.94], ["Si", 1.81], ["Si", 1.13]], "Mo_at_the_top": {"neighbours_A": {"Si": [2.36, 2.44, 2.49, 2.56, 2.6]}, "next_atom_beyond_those_A": 2.88, "Voronoi_volume_A3": 16.5, "Bader_charge_e": 0.24}, "top_over_its_two_ends_eV": {"r²SCAN": [3.0, 1.12]}, "top_over_the_lowest_form_eV": {"r²SCAN": 5.9}}], "lowest_route_in_any_direction": {"hops_in_a_repeat": 6, "repeat_A": 3.2, "highest_hop": 3, "migration_barrier_eV": {"r²SCAN": 5.9, "PBEsol": 5.62, "RPBE": 5.33}}}], "at_the_interface": [{"defect": "the Mo vacancy", "searched": {"PET-MAD": {"starts": 792, "forms": 426, "paths": 1075}, "r²SCAN": {"forms": 72, "paths": 39, "further_tops_looked_at": 23}}, "forms": [{"form": "A", "emptiest_Mo_site_before_it_was_emptied": {"height_A": -0.13, "neighbours_A": {"N": [2.1, 2.3, 2.61], "Si": [2.44, 2.49, 2.59], "Mo": [2.72]}, "next_atom_beyond_those_A": 2.81, "Voronoi_volume_A3": 13.2}, "nearest_atom_to_that_site_now_A": 2.01, "host_atoms_well_off_their_sites": 3, "over_the_lowest_form_eV": {"r²SCAN": 0.0}}, {"form": "B", "atoms_between_sites": ["Mo", "Si", "Si"], "element_of_the_empty_site": "Si", "emptiest_Si_site_before_it_was_emptied": {"height_A": -2.13, "neighbours_A": {"Mo": [2.44, 2.53, 2.56, 2.57, 2.87], "Si": [2.45, 2.47, 2.56, 2.68, 2.89, 3.02]}, "next_atom_beyond_those_A": 3.28, "Voronoi_volume_A3": 13.3}, "nearest_atom_to_that_site_now_A": 2.3, "host_atoms_well_off_their_sites": 3, "over_the_lowest_form_eV": {"r²SCAN": 0.06}}, {"form": "C", "emptiest_Mo_site_before_it_was_emptied": {"height_A": -0.13, "neighbours_A": {"N": [2.1, 2.3, 2.61], "Si": [2.44, 2.49, 2.59], "Mo": [2.72]}, "next_atom_beyond_those_A": 2.81, "Voronoi_volume_A3": 13.2}, "nearest_atom_to_that_site_now_A": 2.06, "over_the_lowest_form_eV": {"r²SCAN": 0.13}}, {"form": "D", "atoms_between_sites": ["Mo", "Si", "Si", "Si"], "element_of_the_empty_site": "Si", "emptiest_Si_site_before_it_was_emptied": {"height_A": -2.14, "neighbours_A": {"Si": [2.32, 2.52, 2.54, 2.54, 2.86], "Mo": [2.51, 2.56, 2.61, 2.66]}, "next_atom_beyond_those_A": 3.12, "Voronoi_volume_A3": 13.7}, "nearest_atom_to_that_site_now_A": 2.17, "host_atoms_well_off_their_sites": 3, "over_the_lowest_form_eV": {"r²SCAN": 0.3}}, {"form": "E", "emptiest_Mo_site_before_it_was_emptied": {"height_A": -0.13, "neighbours_A": {"N": [2.1, 2.3, 2.61], "Si": [2.44, 2.49, 2.59], "Mo": [2.72]}, "next_atom_beyond_those_A": 2.81, "Voronoi_volume_A3": 13.2}, "nearest_atom_to_that_site_now_A": 1.94, "host_atoms_well_off_their_sites": 1, "over_the_lowest_form_eV": {"r²SCAN": 0.3}}, {"form": "F", "atoms_between_sites": ["Mo", "Si", "Si"], "element_of_the_empty_site": "Si", "emptiest_Si_site_before_it_was_emptied": {"height_A": -2.13, "neighbours_A": {"Mo": [2.44, 2.53, 2.56, 2.57, 2.87], "Si": [2.45, 2.47, 2.56, 2.68, 2.89, 3.02]}, "next_atom_beyond_those_A": 3.28, "Voronoi_volume_A3": 13.3}, "nearest_atom_to_that_site_now_A": 2.26, "host_atoms_well_off_their_sites": 2, "over_the_lowest_form_eV": {"r²SCAN": 0.4}}, {"form": "G", "emptiest_Mo_site_before_it_was_emptied": {"height_A": -0.13, "neighbours_A": {"N": [2.1, 2.3, 2.61], "Si": [2.44, 2.49, 2.59], "Mo": [2.72]}, "next_atom_beyond_those_A": 2.81, "Voronoi_volume_A3": 13.2}, "nearest_atom_to_that_site_now_A": 2.03, "host_atoms_well_off_their_sites": 2, "over_the_lowest_form_eV": {"r²SCAN": 0.45}}, {"form": "H", "emptiest_Mo_site_before_it_was_emptied": {"height_A": -0.13, "neighbours_A": {"N": [2.1, 2.3, 2.61], "Si": [2.44, 2.49, 2.59], "Mo": [2.72]}, "next_atom_beyond_those_A": 2.81, "Voronoi_volume_A3": 13.2}, "nearest_atom_to_that_site_now_A": 2.07, "host_atoms_well_off_their_sites": 3, "over_the_lowest_form_eV": {"r²SCAN": 0.45}}, {"form": "I", "atoms_between_sites": ["Si"], "element_of_the_empty_site": "Si", "emptiest_Si_site_before_it_was_emptied": {"height_A": -2.13, "neighbours_A": {"Mo": [2.44, 2.53, 2.56, 2.57, 2.87], "Si": [2.45, 2.47, 2.56, 2.68, 2.89, 3.02]}, "next_atom_beyond_those_A": 3.28, "Voronoi_volume_A3": 13.3}, "nearest_atom_to_that_site_now_A": 2.26, "over_the_lowest_form_eV": {"r²SCAN": 0.72}}, {"form": "J", "emptiest_Mo_site_before_it_was_emptied": {"height_A": -0.13, "neighbours_A": {"N": [2.1, 2.3, 2.61], "Si": [2.44, 2.49, 2.59], "Mo": [2.72]}, "next_atom_beyond_those_A": 2.81, "Voronoi_volume_A3": 13.2}, "nearest_atom_to_that_site_now_A": 2.01, "host_atoms_well_off_their_sites": 1, "over_the_lowest_form_eV": {"r²SCAN": 0.99}}, {"form": "K", "atoms_between_sites": ["Mo", "Si", "Si"], "element_of_the_empty_site": "Si", "emptiest_Si_site_before_it_was_emptied": {"height_A": -2.14, "neighbours_A": {"Si": [2.32, 2.52, 2.54, 2.54, 2.86], "Mo": [2.51, 2.56, 2.61, 2.66]}, "next_atom_beyond_those_A": 3.12, "Voronoi_volume_A3": 13.7}, "nearest_atom_to_that_site_now_A": 2.17, "host_atoms_well_off_their_sites": 1, "over_the_lowest_form_eV": {"r²SCAN": 1.1}}, {"form": "L", "emptiest_Mo_site_before_it_was_emptied": {"height_A": 0.14, "neighbours_A": {"N": [2.06, 2.2, 2.27]}, "next_atom_beyond_those_A": 2.52, "Voronoi_volume_A3": 13.2}, "nearest_atom_to_that_site_now_A": 2.06, "host_atoms_well_off_their_sites": 1, "over_the_lowest_form_eV": {"r²SCAN": 1.59}}, {"form": "M", "atoms_between_sites": ["Si"], "element_of_the_empty_site": "Si", "emptiest_Si_site_before_it_was_emptied": {"height_A": -1.96, "neighbours_A": {"Si": [2.48, 2.54, 2.69, 2.81], "Mo": [2.57, 2.62, 2.65, 2.69, 2.71]}, "next_atom_beyond_those_A": 3.25, "Voronoi_volume_A3": 15.5}, "nearest_atom_to_that_site_now_A": 2.44, "over_the_lowest_form_eV": {"r²SCAN": 1.79}}], "main_hops": [{"hop": 1, "between_forms": ["K", "M"], "atoms_that_move_A": [["Si", 2.46], ["Si", 1.38]], "Si_at_the_top": {"height_A": -2.13, "neighbours_A": {"Si": [2.35, 2.49, 2.65, 2.73, 2.93, 2.97], "Mo": [2.48, 2.58, 2.64, 2.78]}, "next_atom_beyond_those_A": 3.29, "Voronoi_volume_A3": 15.1, "Bader_charge_e": 0.02, "moment_muB": -0.0}, "top_over_its_two_ends_eV": {"r²SCAN": [1.13, 0.44]}, "top_over_the_lowest_form_eV": {"r²SCAN": 2.24}}, {"hop": 2, "between_forms": ["J", "I"], "atoms_that_move_A": [["Mo", 2.69], ["Si", 1.87], ["Si", 1.23], ["Si", 0.81]], "Mo_at_the_top": {"height_A": 0.3, "neighbours_A": {"N": [1.93, 2.08, 2.15]}, "next_atom_beyond_those_A": 2.59, "Voronoi_volume_A3": 13.3, "Bader_charge_e": 1.28}, "top_over_its_two_ends_eV": {"r²SCAN": [1.26, 1.52]}, "top_over_the_lowest_form_eV": {"r²SCAN": 2.24}}, {"hop": 3, "between_forms": ["K", "H"], "atoms_that_move_A": [["Mo", 2.95]], "Mo_at_the_top": {"height_A": -0.33, "neighbours_A": {"N": [1.9]}, "next_atom_beyond_those_A": 2.37, "Voronoi_volume_A3": 15.6, "Bader_charge_e": 0.69}, "top_over_its_two_ends_eV": {"r²SCAN": [1.33, 1.99]}, "top_over_the_lowest_form_eV": {"r²SCAN": 2.44}}, {"hop": 4, "between_forms": ["M", "L"], "atoms_that_move_A": [["Si", 1.87]], "Si_at_the_top": {"height_A": -0.11, "neighbours_A": {"N": [1.72]}, "next_atom_beyond_those_A": 2.41, "Voronoi_volume_A3": 16.8, "Bader_charge_e": 1.16, "moment_muB": 0.01}, "top_over_its_two_ends_eV": {"r²SCAN": [0.66, 0.87]}, "top_over_the_lowest_form_eV": {"r²SCAN": 2.46}}], "lowest_route_along_[-111]": {"hops_in_a_repeat": 12, "repeat_A": {"[-111]": 9.04, "the normal to [-111]": 0.0}, "highest_hop": 4, "migration_barrier_eV": {"r²SCAN": 2.46, "PBEsol": 2.84, "RPBE": 2.3}}, "lowest_route_along_the_normal_to_[-111]": "None was finished."}], "result": {"in the perfect crystal": {"migration_barrier_eV": {"r²SCAN": 5.9, "PBEsol": 5.62, "RPBE": 5.33}}, "along [-111]": {"migration_barrier_eV": {"r²SCAN": 2.46, "PBEsol": 2.84, "RPBE": 2.3}}, "segregation_energy_eV_negative_if_bound": {"r²SCAN": -2.91, "PBEsol": -2.86, "RPBE": -2.64}, "easiest_top_over_the_lowest_state_in_the_perfect_crystal_eV": {"r²SCAN": -0.46, "PBEsol": -0.02, "RPBE": -0.34}, "easiest_direction_less_the_perfect_crystal_eV": {"r²SCAN": -3.45, "PBEsol": -2.78, "RPBE": -3.03}, "agreement": "The methods agree on the sign. In r²SCAN, PBEsol and RPBE the migration barrier is lower along the interface. They span 0.67 eV, or 19% of the largest.", "with_the_segregation_energy_counted": {"about": "That difference plus the segregation energy is the change in the activation energy of the flux that this defect carries, while it's dilute and in equilibrium with the perfect crystal. A strongly bound one soon fills its sites, and then gains less. Another defect may carry more.", "easiest_direction_less_the_perfect_crystal_eV": {"r²SCAN": -6.36, "PBEsol": -5.65, "RPBE": -5.67}, "agreement": "The methods agree on the sign. In r²SCAN, PBEsol and RPBE that flux has a lower activation energy along the interface. They span 0.71 eV, or 11% of the largest."}, "log10_rates": {"about": "The common logarithm of (kT/h) exp(−E/kT), per second, with that migration barrier as E. The prefactor is assumed, and entropies and correlation are left out, so it may be off by a few powers of ten. It's for a defect that is already there.", "at_100_C": {"easiest direction": {"r²SCAN": -20.3, "PBEsol": -25.5, "RPBE": -18.2, "spread": 7.3}, "perfect crystal": {"r²SCAN": -66.8, "PBEsol": -63.0, "RPBE": -59.1, "spread": 7.7}}, "at_400_C": {"easiest direction": {"r²SCAN": -5.3, "PBEsol": -8.1, "RPBE": -4.1, "spread": 4.0}, "perfect crystal": {"r²SCAN": -31.0, "PBEsol": -28.9, "RPBE": -26.8, "spread": 4.2}}}}, "structures": {"of": "the Mo vacancy, at the interface, relaxed in r²SCAN", "cell_A": [[9.0347, 0.0, 0.0], [4.4959, 7.8367, 0.0], [0.5034, -0.3891, 24.8409]], "interface_at_z_A": 12.42, "symbols": "Si Si Si Si Si Si Si Si Ta Ta Ta Ta Ta Ta Ta Ta Ta N N N N N N N N N Mo Mo Mo Mo Si Si Si Si Si Si Si Si Si Si Si Si Si Si Si Si Si Si Si Si Si Si Si Si Si Si Si Si Si Si Si Si Si Si Si Si Si Si Si Si N N N N N N N N N Ta Ta Ta Ta Ta Ta Ta Ta Ta N N N N N N N N N Ta Ta Ta Ta Ta Ta Ta Ta Ta N N N N N N N N N Si Si Si Si Mo Mo Mo Mo Mo Mo Mo Mo Mo Mo Mo Mo Mo Mo Mo Mo Mo Mo Mo Mo Mo", "lowest_form_A": [[5.33, 1.34, 23.78], [2.99, 2.55, 23.76], [9.59, 1.34, 23.72], [7.54, 2.62, 24.21], [7.45, 5.04, 23.71], [5.28, 6.55, 23.71], [11.97, 5.19, 24.12], [9.71, 6.55, 23.77], [3.0, 3.5, 20.78], [1.52, 0.86, 20.77], [4.47, 6.08, 20.78], [9.02, 3.48, 20.84], [7.52, 0.87, 20.87], [10.54, 6.08, 20.79], [6.01, 3.48, 20.86], [4.5, 0.86, 20.8], [7.51, 6.12, 20.77], [10.51, 4.34, 21.98], [9.16, 1.66, 22.0], [12.02, 6.95, 21.99], [7.5, 4.51, 22.0], [5.9, 1.68, 22.08], [8.97, 6.95, 22.12], [4.48, 4.36, 21.99], [2.97, 1.72, 22.11], [6.0, 6.96, 22.06], [2.98, -0.02, 23.65], [7.5, -0.09, 23.97], [5.16, 3.94, 23.97], [9.79, 3.93, 23.94], [10.4, 7.54, 1.32], [3.61, 0.98, 1.26], [5.91, 7.55, 1.19], [8.17, 0.97, 1.31], [8.18, 3.62, 1.41], [5.86, 4.94, 1.31], [3.64, 3.61, 1.32], [10.38, 4.9, 1.36], [11.6, 5.56, 3.58], [9.29, 6.85, 3.56], [7.07, 5.57, 3.58], [4.79, 6.85, 3.58], [9.35, 1.63, 3.57], [7.04, 2.92, 3.6], [4.81, 1.63, 3.6], [2.53, 2.92, 3.56], [3.72, 3.57, 5.85], [10.47, 4.87, 5.84], [8.24, 3.58, 5.85], [5.95, 4.87, 5.85], [5.97, 7.5, 5.86], [8.22, 0.95, 5.85], [10.48, 7.49, 5.85], [3.7, 0.94, 5.86], [4.88, 1.59, 8.12], [2.61, 2.89, 8.14], [9.4, 1.59, 8.15], [7.13, 2.9, 8.1], [7.15, 5.52, 8.15], [4.87, 6.81, 8.13], [11.65, 5.51, 8.1], [9.38, 6.81, 8.16], [8.27, 0.86, 10.41], [3.8, 3.53, 10.36], [6.0, 7.41, 10.57], [10.6, 7.51, 10.4], [8.33, 3.5, 10.32], [8.78, 5.26, 12.71], [5.99, 4.86, 10.34], [10.56, 4.82, 10.34], [10.2, 4.3, 13.56], [9.03, 1.84, 13.8], [11.99, 6.89, 13.8], [7.46, 4.25, 13.6], [5.97, 1.85, 13.82], [8.87, 6.83, 13.68], [4.33, 4.51, 13.77], [2.78, 1.86, 13.71], [5.89, 6.99, 13.81], [2.92, 3.54, 15.02], [1.4, 0.9, 15.1], [4.44, 6.15, 15.13], [8.9, 3.48, 15.11], [7.47, 0.88, 15.0], [10.44, 6.12, 15.02], [5.88, 3.55, 15.09], [4.45, 0.92, 14.99], [7.39, 6.1, 15.08], [10.46, 4.38, 16.48], [8.95, 1.76, 16.53], [11.95, 6.99, 16.51], [7.43, 4.37, 16.52], [5.95, 1.76, 16.5], [8.95, 7.0, 16.48], [4.42, 4.37, 16.52], [2.96, 1.76, 16.49], [5.97, 7.0, 16.55], [2.95, 3.5, 17.91], [1.46, 0.89, 17.94], [4.45, 6.12, 17.95], [8.97, 3.5, 17.95], [7.47, 0.88, 17.93], [10.47, 6.11, 17.91], [5.96, 3.49, 17.95], [4.47, 0.89, 17.91], [7.47, 6.11, 17.93], [10.5, 4.36, 19.32], [9.0, 1.75, 19.35], [11.99, 6.98, 19.33], [7.48, 4.37, 19.35], [5.99, 1.75, 19.36], [9.0, 6.98, 19.33], [4.47, 4.36, 19.33], [2.99, 1.76, 19.33], [5.97, 6.97, 19.33], [3.83, 0.91, 10.48], [6.5, 2.89, 12.57], [3.79, 5.83, 12.66], [10.3, 2.59, 12.78], [8.15, 6.23, 1.28], [12.68, 6.23, 1.35], [5.88, 2.29, 1.35], [10.42, 2.3, 1.27], [9.32, 4.24, 3.59], [4.8, 4.24, 3.58], [7.07, 0.33, 3.58], [2.55, 0.32, 3.56], [10.49, 2.26, 5.84], [5.97, 2.26, 5.84], [12.74, 6.18, 5.83], [8.22, 6.19, 5.84], [2.63, 0.28, 8.17], [7.14, 0.28, 8.09], [4.87, 4.2, 8.09], [9.4, 4.2, 8.08], [8.32, 6.07, 10.39], [12.78, 6.12, 10.28], [6.08, 2.31, 10.28], [10.54, 2.22, 10.37], [2.8, 0.03, 12.72]], "top_of_the_easiest_route_A": [[5.33, 1.34, 23.78], [2.99, 2.55, 23.76], [9.59, 1.34, 23.72], [7.54, 2.62, 24.21], [7.45, 5.04, 23.71], [5.28, 6.55, 23.71], [11.97, 5.19, 24.12], [9.71, 6.55, 23.77], [3.0, 3.5, 20.78], [1.52, 0.86, 20.77], [4.47, 6.08, 20.78], [9.02, 3.48, 20.84], [7.52, 0.87, 20.87], [10.54, 6.08, 20.79], [6.01, 3.48, 20.86], [4.5, 0.86, 20.8], [7.51, 6.12, 20.77], [10.51, 4.34, 21.98], [9.16, 1.66, 22.0], [12.02, 6.95, 21.99], [7.5, 4.51, 22.0], [5.9, 1.68, 22.08], [8.97, 6.95, 22.12], [4.48, 4.36, 21.99], [2.97, 1.72, 22.11], [6.0, 6.96, 22.06], [2.98, -0.02, 23.65], [7.5, -0.09, 23.97], [5.16, 3.94, 23.97], [9.79, 3.93, 23.94], [10.36, 7.57, 1.31], [3.58, 1.01, 1.25], [5.88, 7.58, 1.18], [8.13, 1.0, 1.3], [8.14, 3.66, 1.41], [5.83, 4.97, 1.3], [3.61, 3.64, 1.31], [10.35, 4.94, 1.35], [11.53, 5.62, 3.58], [9.22, 6.91, 3.55], [7.0, 5.63, 3.56], [4.72, 6.91, 3.57], [9.28, 1.69, 3.56], [6.98, 2.99, 3.59], [4.74, 1.69, 3.59], [2.46, 2.98, 3.55], [3.63, 3.67, 5.83], [10.38, 4.96, 5.84], [8.14, 3.66, 5.83], [5.86, 4.96, 5.84], [5.87, 7.58, 5.83], [8.13, 1.04, 5.84], [10.39, 7.59, 5.83], [3.6, 1.03, 5.84], [4.74, 1.72, 8.13], [2.46, 2.98, 8.06], [9.29, 1.66, 8.12], [7.01, 3.02, 8.09], [7.02, 5.67, 8.09], [4.75, 6.94, 8.17], [11.53, 5.63, 8.12], [9.25, 6.93, 8.06], [5.77, -0.17, 10.26], [3.48, 0.96, 10.36], [9.52, -1.06, 12.31], [8.14, 1.09, 10.38], [8.17, 3.64, 10.32], [5.98, 5.16, 10.3], [3.5, 3.56, 10.27], [10.4, 4.84, 10.38], [10.51, 4.2, 13.75], [9.14, 1.81, 13.82], [11.98, 6.92, 13.86], [7.57, 4.45, 13.78], [6.0, 1.69, 13.85], [9.02, 6.82, 13.79], [4.53, 4.29, 13.79], [2.82, 1.82, 13.8], [5.9, 6.94, 13.75], [3.03, 3.48, 15.06], [1.48, 0.81, 15.07], [4.43, 6.07, 15.07], [8.97, 3.5, 15.07], [7.55, 0.87, 15.06], [10.51, 6.03, 15.1], [6.03, 3.46, 15.03], [4.44, 0.86, 15.02], [7.46, 6.12, 15.1], [10.51, 4.33, 16.53], [9.02, 1.73, 16.54], [12.01, 6.96, 16.53], [7.5, 4.35, 16.53], [6.0, 1.72, 16.51], [9.0, 6.97, 16.52], [4.51, 4.33, 16.51], [2.99, 1.73, 16.52], [5.97, 6.95, 16.53], [3.0, 3.47, 17.93], [1.49, 0.86, 17.93], [4.49, 6.08, 17.93], [9.01, 3.47, 17.95], [7.51, 0.86, 17.95], [10.51, 6.09, 17.94], [6.0, 3.47, 17.93], [4.51, 0.86, 17.93], [7.49, 6.09, 17.94], [10.52, 4.34, 19.33], [9.02, 1.74, 19.36], [12.02, 6.96, 19.34], [7.51, 4.35, 19.35], [6.01, 1.74, 19.37], [9.02, 6.96, 19.34], [4.5, 4.34, 19.33], [3.0, 1.75, 19.34], [5.98, 6.95, 19.33], [8.14, 5.64, 12.62], [6.15, 1.1, 12.27], [4.79, 4.12, 12.1], [10.48, 2.56, 12.86], [8.11, 6.26, 1.27], [12.64, 6.26, 1.35], [5.84, 2.33, 1.34], [10.38, 2.34, 1.27], [9.25, 4.31, 3.57], [4.74, 4.3, 3.58], [7.0, 0.39, 3.57], [2.49, 0.38, 3.54], [10.38, 2.36, 5.81], [5.88, 2.35, 5.83], [12.64, 6.28, 5.84], [8.13, 6.26, 5.81], [2.52, 0.41, 8.02], [7.01, 0.4, 8.11], [4.74, 4.33, 8.11], [9.28, 4.32, 8.08], [8.21, 6.22, 10.29], [12.65, 6.26, 10.38], [5.85, 2.45, 10.31], [10.36, 2.35, 10.29], [10.66, 6.39, 12.33]]}, "notes_on_the_results": {"doubts": ["For the Mo vacancy, at the interface: in this narrow cell it can travel through its periodic image, by a closed row of displaced atoms or by leaving a part of itself behind, which is no lone defect's route. Such forms, and the hops whose proposed paths do so, were set aside. ", "The migration barrier in the easiest direction may be too high, as a route that might be lower wasn't finished."]}, "run_times": ["search for forms and paths on the learned potential PET-MAD, 3 runs (140 atoms): 2,787 to 8,235 s each on 16 vCPUs (AMD EPYC, Intel Xeon).", "r²SCAN relaxations of forms, paths and saddles in the DFT code, 157 runs (80 to 140 atoms): 181 to 15,212 s each on 8 vCPUs (AMD EPYC, AMD EPYC 9755, Intel Xeon, Intel Xeon 6975P-C).", "search for forms and paths on the learned potential PET-MAD, 26 runs (80 to 140 atoms): 31 to 4,252 s each on 8 vCPUs (AMD EPYC, Intel Xeon).", "r²SCAN single point, with a search for lower electronic states, in the DFT code, 20 runs (140 to 432 atoms): 45 to 92 s each on one H100.", "PBEsol stresses of the perfect crystal, for its lattice, in the DFT code (3 atoms): 20 s on 16 vCPUs (AMD EPYC).", "PBEsol single point, with a search for lower electronic states, in the DFT code, 5 runs (140 to 432 atoms): 26 to 35 s each on one H100.", "RPBE stresses of the perfect crystal, for its lattice, in the DFT code (3 atoms): 19 s on 16 vCPUs (AMD EPYC).", "RPBE single point, with a search for lower electronic states, in the DFT code, 5 runs (140 to 432 atoms): 28 to 40 s each on one H100.", "PBEsol single point, with a search for lower electronic states, in the DFT code (141 atoms): 25 s on one H200.", "RPBE single point, with a search for lower electronic states, in the DFT code (141 atoms): 25 s on one H200.", "r²SCAN single point, with a search for lower electronic states, in the DFT code, 12 runs (80 to 81 atoms): 213 to 582 s each on 8 vCPUs (AMD EPYC, Intel Xeon).", "PBEsol single point, with a search for lower electronic states, in the DFT code, 5 runs (80 to 81 atoms): 78 to 259 s each on 8 vCPUs (AMD EPYC, Intel Xeon).", "RPBE single point, with a search for lower electronic states, in the DFT code, 5 runs (80 to 81 atoms): 91 to 250 s each on 8 vCPUs (AMD EPYC).", "r²SCAN relaxation (80 atoms): 47 s on 8 vCPUs (AMD EPYC).", "rev-vdW-DF2 stresses of the perfect crystal, for its lattice, in the DFT code (3 atoms): 36 s on 16 vCPUs (Intel Xeon).", "rev-vdW-DF2 single point, with a search for lower electronic states, in the DFT code, 2 runs (80 to 81 atoms): 110 to 112 s each on 8 vCPUs (AMD EPYC).", "r²SCAN relaxation (431 atoms): 21 s on one H100.", "rev-vdW-DF2 single point, with a search for lower electronic states, in the DFT code, 2 runs (431 to 432 atoms): 30 to 34 s each on one H100."]}